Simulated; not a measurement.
{"formula": "RuAsTe", "space_group": "P2_1/c", "property": "point defect", "of": {"defect": "Te vacancy"}, "method": {"name": "r²SCAN supercell at one k-point, searched from several starting structures in PBEsol, corrected for its size, and set against HSE06's band edges", "program": "VASP 6.6.1, with our DFT code for the band edges and the permittivity, and pydefect 0.10.1 for the correction", "known_error": "Seven anion vacancies' levels were 0.6 eV from measured ones on average; formation energies were 0.5 eV off for Schottky and Frenkel pairs, nearly all in halides, and a like calculation of neutral oxygen vacancies was 0.8 eV off."}, "notes": ["Charges from +2 to −4 were calculated, in a supercell of 48 atoms whose images lie 9.5 Å apart. There, at one mean-value k-point, away from Γ, VASP relaxed 22 defect structures with PBEsol, and then, with r²SCAN, the best at each charge that the defect held. A relaxation stops, often at its first step in the second functional, once it is predicted to gain under 4 meV more in the first or 8 meV in the second, and that gain is counted. One that runs out of steps may have up to 50 meV left. The size correction (after Kumagai and Oba) uses a static permittivity of 23 to 28 by axis.", "This method has missed carriers that trap themselves on low-spin Co in its oxides, so it may miss one on Ru here, and a level near a band edge may in truth be deeper.", "Each charge's spin was chosen at a k-point that splits degenerate levels, and in PBEsol unless another came close there, so a higher one may be the true one."], "caution": "Some of these results are doubtful; see the notes after them.", "values": {"host_band_gap_eV": 1.64, "stable_charges": [1, 0], "further_charges_may_be_stable": true, "transition_levels": [{"charges": "+1/0", "above_valence_band_eV": 0.77, "below_conduction_band_eV": 0.87}], "formation_energy_with_fermi_level_at_valence_band_top_eV": {"+1": 2.02, "0": 2.78}, "formation_energy_with_fermi_level_in_mid_gap_eV": 2.78, "growth_for_these_energies": {"favours_the_defect": "most", "chemical_potentials_from_elements_at_0_K_eV": {"Te": -0.75}, "in_equilibrium_with": ["elemental Ru", "solid RuAs₂ from the Materials Project"]}, "opposite_growth": {"chemical_potentials_from_elements_at_0_K_eV": {"Te": 0.0}, "in_equilibrium_with": ["elemental Te"], "adds_to_formation_energy_eV": 0.75}, "unpaired_electrons": {"+1": 1, "0": 0}, "capture_of_a_carrier": {"charge_before": 1, "captures": "electron", "zero_phonon_line_eV": 0.87, "relaxation_energy_eV": 0.08, "mean_phonon_energy_meV": null, "huang_rhys_factor": null, "classical_barrier_to_nonradiative_capture_eV": null, "emission_peak_if_radiative_eV": 0.79, "emission_width_at_300_K_eV": 0.16}}, "structure": {"cell": {"a": 6.396, "b": 6.327, "c": 6.439, "beta": 113.39}, "sites": [["Ru", "4e", 0.215, 0.009, 0.2056], ["As", "4e", 0.1462, 0.1436, 0.8309], ["Te", "4e", 0.344, 0.6247, 0.134]], "relaxed_in": "r²SCAN", "starting_structure": "a calculated one from the Materials Project"}, "ground_state": {"method": "r²SCAN", "program": "our DFT code", "energy_above_hull_meV_per_atom": 0, "magnetic_order": "none"}, "notes_on_the_results": {"notes": ["Aligned by the mean electrostatic potential, HSE06's valence-band top lies 0.35 eV below r²SCAN's, and its conduction-band bottom 0.22 eV above r²SCAN's, whose gap is 1.08 eV with the supercell's settings. These values leave out spin–orbit coupling, which narrows the ground state's gap by 0.04 eV. Unless it is said below, a deep level stays put while those edges move, so its depth changes by that edge's shift.", "At a charge of −2 the electron has a wide orbital made of the band's own states, so that electron's energy is counted from the conduction-band bottom, and moves with it from r²SCAN to HSE06. It isn't clear whether one of its orbitals shifts with a band edge from r²SCAN to HSE06, which leaves its level (+2/+1) unsettled.", "At a charge of 0, its 3 nearest Ru (at first 2.67 to 2.69 Å away) move about 0.05 Å outwards, and its nearest As (at first 2.71 Å away) moves about 0.2 Å outwards. At a charge of +1, with one unpaired electron and 47% of the atoms' spin on two Ru, its 3 nearest Ru (at first 2.67 to 2.69 Å away) move about 0.05 Å outwards, and its nearest As (at first 2.71 Å away) moves about 0.25 Å outwards. At a charge of +2, its 3 nearest Ru (at first 2.67 to 2.69 Å away) move about 0.1 Å outwards, and its nearest As (at first 2.71 Å away) moves about 0.3 Å outwards. At a charge of −2, with two unpaired electrons and 44% of the atoms' spin on two Ru, its 3 nearest Ru (at first 2.67 to 2.69 Å away) move about 0.05 Å outwards, and its nearest As (at first 2.71 Å away) moves about 0.15 Å inwards.", "At a charge of +1 the defect can capture an electron from the conduction-band bottom, which frees 0.87 eV. The atoms then move, by 1.3 amu^½ Å in mass-weighted distance, and give 0.08 eV to phonons, so the emission peaks at 0.79 eV. Of that relaxation, 0.02 eV is the correction for the cell's size, mostly for the ions' polarisation beyond it. The motion and its forces are only those within the cell. They relax too little within the cell for the phonons' energy to be told from noise, but by a classical estimate the band is 0.16 eV wide at half its height at 300 K. As it came, that energy is 22 meV, for a Huang–Rhys factor of 3.8, which is only for information. The two states' parabolas cross 1.8 eV up, which is the classical barrier to capture without light. Any error in HSE06's gap passes into these energies. With so little relaxation the barrier can't be told from noise either. In our tests in GaN, this method's emission peaks were 0.15 to 0.9 eV too low.", "The energy at a charge of +2 turns on whether one of its orbitals shifts with a band edge from r²SCAN to HSE06, so neither that nor its levels are settled. The energy at a charge of −2 turns on whether one of its orbitals shifts with a band edge from r²SCAN to HSE06, so neither that nor its levels are settled. Whether a charge more positive than +1 is stable isn't known, since that turns on an energy that this method can't give. Whether a charge more negative than 0 is stable isn't known, since that turns on an energy that this method can't give.", "These numbers aren't settled, and are only for information. With the Fermi level at the valence-band top, the formation energy came out at 1.47 eV at a charge of +2, 4.16 eV at −1, 5.47 eV at −2, 7.41 eV at −3 and 9.28 eV at −4. Counted from the valence-band top, the runs put the level (+2/+1) at 0.55 eV and the level (0/−2) at 1.34 eV.", "The remaining notes are on the crystal's structure and ground state.", "Without spin–orbit coupling, a narrow gap in r²SCAN of a compound of Sb, Te, Hg or Tl can be too wide as well as too narrow."]}, "run_times": {"this_property": ["Our DFT code, r²SCAN single point (12 atoms, 40 k-points): 11 s on 4 vCPUs (Intel Xeon 6975P-C).", "Our DFT code, HSE06 single point with band energies (12 atoms, 72 k-points, bands at 6 k-points): 6.1 min on 16 vCPUs (Intel Xeon).", "Our DFT code, r²SCAN single point with band energies (12 atoms, 80 k-points, bands at 4 k-points): 11 s on 4 vCPUs (Intel Xeon).", "Our DFT code, r²SCAN DFPT Γ-point phonons, permittivity and Born charges with their ground state (12 atoms, 96 k-points, further k-points of its own for the field's response): 6 s on one H100 GPU.", "pydefect, finite-size charge corrections, 26 runs: 2 to 3 s each on 4 vCPUs, summing to 60 s.", "Its runs, timed or not, include those on the perfect crystal, and any on an element, but not those behind its hull of competing phases."]}}